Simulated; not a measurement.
{"formula": "Rb3TiBr6", "space_group": "P2_1/c", "property": "Bader charges", "method": {"name": "r²SCAN+U+rVV10 (U = 1.4 eV on Ti), with Bader's analysis of the density", "program": "our DFT code", "known_error": "In our tests on over 100 crystals, our DFT code's and VASP's mean charges of an element differed by 0.01 e in the median, and by about 0.3 e at most, in perchlorates, where our DFT code's match a calculation with all the electrons."}, "notes": ["A Bader charge is not an oxidation state: in a salt it's usually smaller, and in an alloy it also counts how the atoms share the space.", "Our own script averages the atoms' charges, and gives any maximum of the density on a bond between two like atoms of a non-metal or metalloid to those atoms.", "The remaining notes are on the crystal's structure and ground state.", "In our tests on five chlorides and bromides, the gap in r²SCAN with a U was up to 1.5 eV too narrow.", "r²SCAN+U+rVV10 can choose the wrong magnetic order, or give one to a crystal that really has none.", "A U can give moments to a compound with one d electron that really has none, as it does the metal SrVO₃, and VO₂, whose ions really pair."], "caution": "The crystal's structure or ground state is in some doubt; see the notes after the results.", "structure": {"cell": {"a": 7.567, "b": 8.364, "c": 13.5, "beta": 123.89}, "sites": [["Rb", "2a", 0, 0, 0], ["Rb", "4e", 0.2937, 0.0875, 0.7573], ["Ti", "2d", 0.5, 0, 0.5], ["Br", "4e", 0.175, 0.0297, 0.2821], ["Br", "4e", 0.2593, 0.6575, 0.0476], ["Br", "4e", 0.4037, 0.227, 0.0564]], "relaxed_in": "r²SCAN+U+rVV10 (U = 1.4 eV on Ti)", "starting_structure": "a calculated one from the Alexandria database"}, "values": {"mean_charges_e": {"Rb": 0.85, "Ti": 1.83, "Br": -0.73}, "mean_basin_volumes_Å3": {"Rb": 29.0, "Ti": 10.4, "Br": 42.0}}, "ground_state": {"method": "r²SCAN+U+rVV10", "program": "our DFT code", "energy_above_hull_meV_per_atom": 18, "magnetic_order": "ferromagnetic", "kind_of_order_is_decided_in_this_method": false}, "notes_on_the_results": {"notes": ["The remaining notes are on the crystal's structure and ground state.", "The magnetic order is undecided, since the lowest states are too close to rank with confidence. The spins lie 7.6 Å or more apart and hardly couple, so they would be paramagnetic at all but the lowest temperatures."]}, "run_times": {"this_property": ["Our DFT code, r²SCAN+U+rVV10 single point with Bader charges (20 atoms, 72 k-points, spin-polarised): 49 s on 16 vCPUs (AMD EPYC)."]}}